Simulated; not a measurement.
{"formula": "Nb3B3C", "space_group": "Cmcm", "property": "Seebeck coefficient against doping and temperature", "of": {"carriers": "holes"}, "method": {"name": "Boltzmann equation at a constant relaxation time, on HSE06's bands with spin–orbit coupling, as our own script fitted them to its levels and r²SCAN's", "program": "The DFT code and BoltzTraP2 26.3.1", "known_error": "In our tests on five undoped semimetals at 300 K, it had the wrong sign in two, and missed the measured coefficients by 8 to 79 μV/K, while it gave another, Fe₂VAl, a false gap of about 1 eV. In later tests with the DFT code on ScAs and WSi₂, whose bands overlap by over 1 eV, it had the right signs, and missed their small coefficients by up to 7 μV/K. Our only test on a doped crystal whose bands overlap by over 0.1 eV in r²SCAN was Cu₃SbSe₄, which is really a semiconductor, and there it missed measured coefficients by up to 370 μV/K."}, "notes": ["Each mass is that of one parabolic band with as many holes and the same conductivity or Seebeck coefficient. Those are of the holes alone, and count the undoped crystal's own among them.", "The values without an axis are for grains of all orientations side by side.", "While one sign of carrier conducts, the coefficient depends on how the relaxation time changes with energy, and not on its length. The second set of values has scattering in proportion to the density of states, which in doped crystals missed measurements by more, nearly always falling short, and sometimes had the wrong sign. Among undoped semimetals it had the measured sign in CoSi, NbP, NbAs, TaAs and ScAs, but on r²SCAN's bands not in Fe₂VAl.", "Doping only moves the Fermi level in the static crystal's bands, which is crude at 10²¹ per cm³. Phonon drag and polarons are left out, and whether the crystal can be so doped or so heated isn't calculated."], "caution": "Some of these results are doubtful; see the notes after them.", "structure": {"cell": {"a": 3.265, "b": 28.697, "c": 3.131}, "sites": [["Nb", "4c", 0, 0.0468, 0.25], ["Nb", "4c", 0, 0.7126, 0.25], ["Nb", "4c", 0, 0.862, 0.25], ["B", "4c", 0, 0.421, 0.25], ["B", "4c", 0, 0.4845, 0.25], ["B", "4c", 0, 0.6124, 0.25], ["C", "4c", 0, 0.7877, 0.25]], "relaxed_in": "r²SCAN", "starting_structure": "a measured one from the Crystallography Open Database"}, "values": {"seebeck_coefficient_microvolt_per_K": null}, "ground_state": {"method": "r²SCAN", "program": "dft", "energy_above_hull_meV_per_atom": 2, "magnetic_order": "none"}, "notes_on_the_results": {"notes": ["The interpolation misses further points by about 15 meV, which is more than our check allows. So the figures are only a guide, and aren't counted as this crystal's values.", "The bands are r²SCAN's, corrected by a fit to HSE06's own levels at 56 k-points. Near the edges the fit misses a point that is left out of it by about 20 meV, on average.", "The bands have an overlap of 1.92 eV, against an overlap of 1.72 eV in r²SCAN with spin–orbit coupling. A narrow gap or an overlap can change much with the method, and these results with it. HSE06 was made self-consistent on a thin k-mesh, which can widen a narrow gap by about 0.05 eV.", "Within 0.3 eV of their top, the valence bands have maxima at the zone-boundary point k = (0.5, 0.5, 0.5) (one valley, shared by 2 bands). Here k is in the reciprocal axes of the conventional cell. Near the conduction band's bottom the fit misses one of HSE06's own levels by 30 meV. Valleys with a barrier of under 15 meV between them count as one.", "BoltzTraP2 interpolated the bands from 824 k-points that symmetry leaves distinct, and misses further points in and around the overlap by about 15 meV.", "If the real crystal has a gap, even HSE06 may leave it too narrow or closed, since the structure was relaxed without one, which can move the bonds that set it.", "The undoped crystal's own electrons and holes change the coefficient by 10 μV/K or more up to 10²¹ per cm³ at 300 K, up to 10²¹ at 600 K and up to 10²¹ at 900 K, and the second set's often at heavier doping and lower temperature too. Those values, of which some even have their sign reversed, hang on the overlap, and on giving electrons and holes the same relaxation time.", "The undoped values hang on the overlap, and the coefficient above all on the assumption that electrons and holes have the same relaxation time. At 300 K the two sets disagree even in its sign, so the bands alone don't settle it.", "No doping that was calculated gives the coefficient the carriers' own sign, so they have no power factor."]}, "run_times": {"this_property": ["r²SCAN+SOC single point with band energies, 15 runs (14 atoms, 324 k-points): from 17 s (bands at 19 k-points) to 35 s (bands at 86 k-points) on 16 vCPUs (AMD EPYC), summing to 6.9 min.", "Gaussian-process model of a hybrid's correction to the bands, 4 runs: 2 s each on 4 vCPUs (AMD EPYC), summing to 8 s.", "HSE06+SOC single point with band energies, 3 runs (14 atoms, 30 k-points, light settings): from 4.7 min (bands at 13 k-points) to 8.5 min (bands at 18 k-points) on 16 vCPUs (AMD EPYC), summing to 19 min.", "BoltzTraP2, band interpolation and Boltzmann transport (14 atoms, 17 bands, 824 irreducible k-points): 31 s on 4 vCPUs (AMD EPYC).", "BoltzTraP2, band interpolation and search for valleys (14 atoms, 17 bands, 824 irreducible k-points): 26 s on 4 vCPUs (AMD EPYC).", "Together these used 7.0 vCPU-hours."]}}